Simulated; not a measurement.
{"title": "The residual resistivity of TaC (rock salt) with vacancies on sites of C, 12.0 for each 100 of all its sites, which is 24% of its C sites", "composition, at.%": {"Ta": 56.8, "C": 43.2}, "the perfect crystal": "TaC (rock salt), Fm-3m (225)", "series": ["The residual resistivity of TaC (rock salt) with vacancies on sites of C", "The residual resistivity of TaC (rock salt) with defects, about 12 for each 100 of all the crystal's sites", "The residual resistivity of carbides with vacancies on sites of C, about 12 for each 100 of all the crystal's sites"], "method": "The Kubo–Greenwood formula, summed by our own script on the levels and velocities of plane-wave PAW DFT in VASP 6.6.1, in r²SCAN, PBEsol and LDA, all on structures that PBEsol relaxed at 520 eV on 2×2×2 k-points. Each method has one self-consistent run on each cell, on 8 other inequivalent k-points, at 400 eV, with a Gaussian smearing of 0.1 eV and the PBE PAW datasets C and Ta. The runs have no spin, and no moments were tried. A periodic cell conducts perfectly by itself, so each one's conductivity, as a mean over directions, was summed with an added scattering rate η of 0.1 to 0.5 eV (a Lorentzian's half width), and fitted to 1/(ρ + aη) + cη. The result is the cells' mean ρ, and the extrapolation is our own. The atoms are at rest, so it leaves out phonons, as well as grain boundaries, surfaces, spin–orbit coupling and localisation beyond the cell.", "structures found by": "Three supercells of different shapes each had 104 Ta and 104 C sites. In each, 25 random C atoms were taken out. Each cell was shaken and relaxed on the learned potential PET-MAD, and PBEsol then relaxed its atoms and its cell. The disorder is frozen in, and wasn't annealed. We didn't calculate whether the crystal would hold so much, or would hold it in this form, so a real film may instead have other defects, clusters or a second phase.", "our tests": "We compared about 680 of our results with about 3 defects for each 100 sites, in PBEsol, with the dilute limit by another method and program, which they needn't match exactly. In hosts with ample carriers, about 530 defects with no spin gave a median of 0.99 times that limit, with four fifths between 0.78 and 1.22 times, and all between 0.3 and 2.5. Another 70 weak scatterers, whose limit is under 5 µΩ·cm, gave 0.8 to 2.3 times, and 34 that were run with spin 0.2 to 1.9. In semimetals and other hosts with few carriers, 46 gave 0.1 to 3.3 times. That leaves out the cases that we call unresolved and ten whose guests lay in another place, and no larger amount was compared. The functionals share these errors, so their spread is no bound on them.", "lab check": "This method narrowly passed its lab check on crystals. r²SCAN (or PBEsol, for three with moments) was off by a factor of 1.32 on average, where our limit for passing is 1.35, against the measured residual resistivities of 21 crystals with 2 to 26% of vacancies or solutes. It gave 0.6 to 1.3 times the measured value, but 3.5 times for one nitride whose perfect crystal is unstable. It put in the right order all ten pairs that differ only in amount, and whose measured values differ by over 20%. None had interstitials or exchanged atoms, and none was of NiAl, TiN, Ru, Mo, Rh or Ir.", "results": {"r²SCAN": {"the residual resistivity, in µΩ·cm": 148, "the same from each cell alone, µΩ·cm": [173, 136, 135], "the same from η of 0.2 to 0.6 eV, µΩ·cm": 149, "the same for the perfect crystal, which should give zero, µΩ·cm": 0.1, "states at the Fermi level, per eV and atom": 0.33, "the perfect crystal's states there": 0.31}, "PBEsol": {"the residual resistivity, in µΩ·cm": 147, "the same from each cell alone, µΩ·cm": [168, 132, 142], "the same from η of 0.2 to 0.6 eV, µΩ·cm": 149, "the same for the perfect crystal, which should give zero, µΩ·cm": 0.1, "states at the Fermi level, per eV and atom": 0.35, "the perfect crystal's states there": 0.32}, "LDA": {"the residual resistivity, in µΩ·cm": 147, "the same from each cell alone, µΩ·cm": [167, 131, 143], "the same from η of 0.2 to 0.6 eV, µΩ·cm": 148, "the same for the perfect crystal, which should give zero, µΩ·cm": 0.1, "states at the Fermi level, per eV and atom": 0.35, "the perfect crystal's states there": 0.32}}, "the methods' range, as % of their mean": 1, "the resistivity over the number of defects for each 100 of all the sites, µΩ·cm": {"r²SCAN": 12, "PBEsol": 12, "LDA": 12}, "each element's rough share of the states at the Fermi level within the atoms' spheres, in r²SCAN, %": {"Ta": 91, "C": 9}, "the relaxed cells, in PBEsol": {"density, g/cm³": 14.8, "the perfect crystal's density, g/cm³": 14.6, "swelling over the perfect crystal with as many sites, % by volume (unsure by 0.5 points or more)": -2.5, "the largest principal strain of any cell against the perfect crystal, at equal volumes, % (unsure by up to 2 points)": 0.1, "rms move of the atoms from their sites, Å": 0.05, "shortest and typical distance from an atom of the first element to the nearest of the second, Å": {"C–C": [3.03, 3.08], "C–Ta": [2.11, 2.15], "Ta–Ta": [2.99, 3.05]}}, "the first cell": {"vectors, Å": [[6.608, -8.803, 6.595], [-11.019, -6.612, -0.007], [4.402, -6.613, -11.003]], "atoms, Å": [["C", -2.21, -17.64, -4.37], ["C", -2.24, -8.83, -8.77], ["C", 6.59, -15.41, -2.21], ["C", 2.19, -11.0, -6.61], ["C", 4.41, -8.8, -6.6], ["C", -4.41, -13.22, -6.64], ["C", 2.18, -13.21, -4.41], ["C", 4.41, -10.99, -4.39], ["C", -4.38, -15.44, -4.41], ["C", 2.13, -15.41, -2.2], ["C", 4.4, -13.21, -2.16], ["C", -4.44, -8.81, -6.59], ["C", 4.39, -15.38, 0.02], ["C", 6.61, -13.18, 0.0], ["C", -2.21, -11.04, -6.62], ["C", -0.01, -8.8, -6.6], ["C", 2.2, -6.58, -6.63], ["C", -6.63, -11.01, -6.6], ["C", -2.22, -13.22, -4.45], ["C", -0.01, -11.04, -4.43], ["C", -4.42, -11.02, -4.41], ["C", 2.21, -10.99, -2.2], ["C", 4.41, -8.78, -2.2], ["C", -4.37, -13.24, -2.22], ["C", -0.01, -15.42, -0.03], ["C", 2.21, -13.2, 0.0], ["C", -4.4, -15.44, -0.02], ["C", -4.39, -6.58, -4.38], ["C", -2.2, -15.43, 2.19], ["C", 0.02, -6.56, -4.41], ["C", 2.17, -4.43, -4.44], ["C", -6.61, -8.85, -4.43], ["C", -2.21, -11.05, -2.22], ["C", 2.21, -6.6, -2.23], ["C", -2.2, -13.25, -0.01], ["C", 0.01, -11.02, -0.03], ["C", 2.2, -8.8, -0.04], ["C", 4.4, -6.63, -0.03], ["C", -4.4, -11.01, -0.01], ["C", 0.05, -13.22, 2.18], ["C", 4.4, -8.84, 2.21], ["C", -4.4, -13.22, 2.2], ["C", -6.61, -6.63, -2.16], ["C", 2.22, -13.22, 4.44], ["C", 4.41, -11.01, 4.37], ["C", -4.42, -15.43, 4.4], ["C", -4.38, -8.83, -2.17], ["C", -2.19, -6.6, -2.21], ["C", -8.81, -8.82, -2.21], ["C", -2.22, -8.81, -0.04], ["C", -0.01, -6.6, -0.02], ["C", 2.21, -4.39, -0.01], ["C", -6.61, -8.81, 0.01], ["C", -2.2, -11.02, 2.19], ["C", -0.03, -8.81, 2.17], ["C", 2.19, -6.63, 2.19], ["C", -6.62, -11.0, 2.19], ["C", -2.19, -13.23, 4.4], ["C", 0.01, -11.03, 4.41], ["C", 2.19, -8.82, 4.39], ["C", 4.4, -6.6, 4.42], ["C", 0.0, -17.63, -6.57], ["C", -6.61, -4.43, 0.0], ["C", -0.01, -19.81, -4.4], ["C", -2.22, -4.39, -0.02], ["C", -0.03, -2.18, -0.01], ["C", -2.27, -6.59, 2.18], ["C", -0.03, -4.4, 2.17], ["C", -4.38, -15.43, -8.83], ["C", 2.15, -15.42, -6.62], ["C", 4.38, -13.22, -6.6], ["C", 6.61, -11.02, -6.59], ["C", 2.2, -17.62, -4.41], ["C", 4.4, -15.41, -4.42], ["C", 6.6, -13.22, -4.38], ["C", 2.2, -8.78, -8.8], ["C", 4.42, -6.58, -8.78], ["C", -4.42, -11.02, -8.79], ["C", -0.02, -13.21, -6.62], ["Ta", 6.62, -13.24, -6.57], ["Ta", 2.2, -19.79, -4.41], ["Ta", 4.37, -17.66, -4.4], ["Ta", 6.54, -15.37, -4.41], ["Ta", 8.8, -13.17, -4.41], ["Ta", -0.01, -13.24, -8.81], ["Ta", 2.2, -10.99, -8.83], ["Ta", 4.42, -8.79, -8.84], ["Ta", -2.19, -17.63, -6.59], ["Ta", -0.02, -15.41, -6.65], ["Ta", 2.14, -13.22, -6.63], ["Ta", 4.39, -11.0, -6.58], ["Ta", -0.02, -17.66, -4.41], ["Ta", 2.23, -15.41, -4.39], ["Ta", 4.4, -13.18, -4.39], ["Ta", 6.64, -11.03, -4.45], ["Ta", 0.02, -19.85, -2.21], ["Ta", 2.21, -17.61, -2.22], ["Ta", 4.37, -15.42, -2.19], ["Ta", 6.58, -13.25, -2.2], ["Ta", -4.42, -13.23, -8.8], ["Ta", -2.26, -10.98, -8.83], ["Ta", -0.01, -8.75, -8.77], ["Ta", 2.18, -6.65, -8.8], ["Ta", -4.46, -15.41, -6.62], ["Ta", -2.19, -13.2, -6.61], ["Ta", -0.02, -11.01, -6.56], ["Ta", 2.22, -8.8, -6.64], ["Ta", 4.39, -6.6, -6.63], ["Ta", -2.21, -15.45, -4.38], ["Ta", -0.02, -13.22, -4.45], ["Ta", 2.18, -11.06, -4.39], ["Ta", 4.49, -8.85, -4.4], ["Ta", -2.18, -17.57, -2.2], ["Ta", -0.04, -15.48, -2.16], ["Ta", 2.23, -13.21, -2.19], ["Ta", 4.37, -10.99, -2.25], ["Ta", 0.02, -17.62, -0.01], ["Ta", 2.18, -15.38, 0.0], ["Ta", 4.4, -13.21, -0.02], ["Ta", 6.64, -11.01, -0.03], ["Ta", -4.42, -11.04, -6.6], ["Ta", -2.23, -8.83, -6.63], ["Ta", 0.0, -6.57, -6.59], ["Ta", 2.2, -4.42, -6.57], ["Ta", -4.35, -13.24, -4.42], ["Ta", -2.21, -11.06, -4.41], ["Ta", -0.01, -8.81, -4.44], ["Ta", 2.16, -6.57, -4.38], ["Ta", -4.44, -15.41, -2.19], ["Ta", -2.19, -13.23, -2.21], ["Ta", -0.01, -11.0, -2.24], ["Ta", 2.25, -8.8, -2.18], ["Ta", 4.41, -6.63, -2.2], ["Ta", -2.21, -15.41, 0.06], ["Ta", 0.01, -13.22, 0.01], ["Ta", 2.13, -11.02, -0.08], ["Ta", 4.42, -8.8, 0.01], ["Ta", -2.17, -17.64, 2.25], ["Ta", 0.0, -15.43, 2.16], ["Ta", 2.21, -13.19, 2.19], ["Ta", 4.44, -11.02, 2.21], ["Ta", -6.62, -10.99, -4.46], ["Ta", -4.47, -8.82, -4.37], ["Ta", -2.17, -6.64, -4.37], ["Ta", 0.0, -4.37, -4.44], ["Ta", -4.34, -11.03, -2.22], ["Ta", -2.23, -8.81, -2.19], ["Ta", -0.01, -6.6, -2.23], ["Ta", 2.18, -4.4, -2.23], ["Ta", -4.39, -13.24, -0.05], ["Ta", -2.18, -11.03, -0.03], ["Ta", 0.0, -8.82, 0.03], ["Ta", 2.17, -6.59, -0.07], ["Ta", -4.41, -15.41, 2.16], ["Ta", -2.17, -13.21, 2.19], ["Ta", -0.04, -11.0, 2.19], ["Ta", 2.2, -8.82, 2.17], ["Ta", 4.39, -6.62, 2.2], ["Ta", -2.23, -15.44, 4.32], ["Ta", 0.05, -13.24, 4.44], ["Ta", 2.22, -11.0, 4.4], ["Ta", 4.39, -8.85, 4.34], ["Ta", -6.6, -8.76, -2.15], ["Ta", -4.37, -6.62, -2.24], ["Ta", -2.26, -4.39, -2.16], ["Ta", -0.01, -2.15, -2.15], ["Ta", -6.59, -11.0, 0.04], ["Ta", -4.41, -8.85, -0.04], ["Ta", -2.14, -6.6, -0.03], ["Ta", -0.01, -4.39, 0.0], ["Ta", -4.41, -11.04, 2.21], ["Ta", -2.2, -8.81, 2.16], ["Ta", -0.05, -6.62, 2.18], ["Ta", 2.22, -4.38, 2.22], ["Ta", -4.42, -13.23, 4.44], ["Ta", -2.23, -11.0, 4.4], ["Ta", 0.0, -8.83, 4.37], ["Ta", -8.81, -8.86, -0.03], ["Ta", -6.55, -6.61, 0.03], ["Ta", -4.43, -4.43, 0.01], ["Ta", -2.2, -2.25, -0.01], ["Ta", 10.98, -15.38, -4.39], ["Ta", -6.62, -8.82, 2.14]]}, "run_times": ["relaxations with the learned potential PET-MAD, and not DFT, 4 runs (183 to 208 atoms): 21 to 41 s each on 4 vCPUs (AMD EPYC, Intel Xeon).", "PBEsol relaxation, in VASP, 4 runs (183 to 208 atoms): 468 to 1,326 s each on 32 vCPUs (AMD EPYC).", "r²SCAN single point with optical matrix elements, in VASP, 6 runs (183 to 208 atoms): 882 to 1,538 s each on 32 vCPUs (AMD EPYC, Intel Xeon).", "PBEsol single point with optical matrix elements, in VASP, 6 runs (183 to 208 atoms): 519 to 1,044 s each on 32 vCPUs (AMD EPYC, Intel Xeon).", "LDA single point with optical matrix elements, in VASP, 6 runs (183 to 208 atoms): 655 to 1,000 s each on 32 vCPUs (AMD EPYC)."]}